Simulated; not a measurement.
{"material": "YZn on 4H-SiC(000-1)", "family": "contacts to silicon carbide", "design": {"semiconductor": "4H-SiC", "face": "(000-1)", "contact": "YZn"}, "name": "YZn on 4H-SiC(000-1)", "semiconductor": "4H-SiC", "semiconductor_face": "(000-1)", "contact": "YZn", "contact_structure": "relaxed from COD 1541248", "contact_space_group": "Pm-3m", "spin": "none, so any magnetic order is left out", "terminating_element": null, "segregated_element": null, "method": "Periodic cells of alternating semiconductor and contact, each with two interfaces and its own orientation of the contact, which takes the strain. The learned potential PET-MAD chose each cell's endings and arrangement. Our DFT code then relaxed all but the semiconductor's middle in r²SCAN (PAW, 480 eV). A barrier joins r²SCAN's Fermi level to the bulk's HSE06 band edges through the electrostatic potential in that middle, with spin–orbit coupling in the valence edge. It is the named face's, and the interface energy is the mean of that face's and the opposite one's. The interface energy is against the bulk semiconductor and the strained contact, whose strain energy is the learned potential's, at the chemical potentials given, which are in the middle of any range that is left free, and against the pure element for any added atoms. That with no reservoir has each cell at the potentials that favour it least, of those that the two crystals allow. A relaxation has settled once its forces are under 0.12 eV/Å and the next step promises under 0.03 eV, or once they are under 0.35 eV/Å and two steps have gained under 0.03 eV.", "check_against_measurements": {"summary": "This method failed its comparison with measurements on such contacts. Against 8 published barriers of cleanly laid or reacted contacts on bare 6H-SiC, it was 0.39 eV off (root mean square), and 0.18 eV too high on average. Seven more, on oxygen-covered 3C-SiC, were 0.71 eV too low. Over all 15, the difference between two contacts was 0.51 eV off, which is worse than the 0.41 eV of predicting none, and had the right sign in only 12 of 23 pairs that differ by 0.2 eV or more. Most compounds, and interface energies, are unchecked. The calculated gaps are 0.11 to 0.14 eV under the measured ones in Hara's thesis (Kyoto University). So these values are this method's, and aren't known to be a real contact's.", "properties": {}}, "notes": ["on this polar face the barrier is rough, as the potential's slope in the semiconductor's middle is followed in a straight line to the face", "every interface is clean and at 0 K; the search lets the outer 3 to 4 Å of each crystal mix, which for a reactive metal can take up most or all of the contact, as that may be only 11 Å thick", "the search is short and can miss the lowest arrangement, and the barriers have no image lowering or band bending", "the k-mesh is shifted to leave out the zone's centre, so states at a band's very edge aren't sampled; a negative barrier means that the Fermi level lies in the band, and its size is rough", "VASP supplied the band edges' small steps from the k-mesh to the true extrema, and the spin–orbit shift", "the search could add or remove outer atoms, so the element that meets the contact needn't be the one that usually ends this face"], "caution": "Some of these results are doubtful; see the notes after them.", "electron_barrier_eV": 2.24, "hole_barrier_eV": 0.9, "hse06_band_gap_eV": 3.14, "interface_energy_J_per_m2": 1.21, "interface_energy_with_no_reservoir_J_per_m2": 1.52, "values_are": "means over the cells", "cells_without_a_result": 0, "barrier_standard_error_eV": 0.47, "barrier_standard_error_is": "from these cells' scatter", "chemical_potentials_against_the_elements_eV": {"Si": -0.36, "C": -0.36, "Y": -0.41, "Zn": -0.41}, "cells": [{"contact_face": "(100)", "contact_strains_percent": [5.6, 1.7], "area_angstrom2": 41.0, "formula": "C42Si40Y15Zn12", "electron_barrier_eV": 1.77, "hole_barrier_eV": 1.37, "interface_energy_J_per_m2": 1.19, "rough_electron_barrier_at_the_opposite_face_eV": 1.22, "k_mesh": [6, 4, 1], "largest_force_eV_per_angstrom": 0.052, "relaxation_settled": true, "thickest_mixed_layer_angstrom": 0.0, "contact_atoms": 27, "contact_atoms_over_3.6_angstrom_from_the_semiconductors": 19, "structure_from_the_learned_potential": {"lattice_angstrom": [[4.614, 2.664, 0.0], [-6.152, 5.327, 0.0], [-0.908, -0.07, 36.616]], "species": ["Zn", "Zn", "Zn", "Y", "Y", "Y", "C", "C", "Si", "Si", "Si", "C", "C", "C", "C", "C", "Si", "Si", "Si", "Si", "Si", "Si", "Si", "C", "C", "C", "C", "C", "Si", "Si", "Si", "Si", "Si", "C", "C", "C", "C", "C", "Si", "Si", "Si", "Si", "Si", "C", "C", "C", "C", "C", "Si", "Si", "Si", "Si", "Si", "C", "C", "C", "C", "C", "Si", "Si", "Si", "Si", "Si", "C", "C", "C", "C", "C", "Si", "Si", "Si", "Si", "Si", "C", "C", "C", "C", "C", "Si", "Si", "Si", "Si", "Si", "C", "C", "C", "C", "C", "Y", "Y", "Y", "Zn", "Zn", "Zn", "Y", "Y", "Y", "Zn", "Zn", "Zn", "Y", "Y", "Y", "Zn", "Zn", "Zn", "Y", "Y", "Y"], "cartesian_positions_angstrom": [[-3.437, 3.469, -12.367], [-2.379, 7.05, -12.006], [0.166, 2.619, -12.042], [-1.296, 4.698, -10.405], [-4.761, 5.74, -10.38], [2.417, 3.917, -10.32], [-2.029, 6.89, -9.856], [0.207, 2.903, -9.897], [-1.64, 6.385, -8.031], [0.052, 3.401, -8.066], [-3.124, 3.545, -8.044], [-1.517, 4.47, -7.52], [1.511, 4.427, -7.344], [-4.639, 4.42, -7.291], [-3.081, 7.102, -7.1], [-0.003, 1.781, -7.129], [-4.608, 6.25, -7.698], [3.116, 3.519, -7.678], [-0.002, 1.789, -5.282], [-4.615, 4.427, -5.374], [-3.07, 7.095, -5.264], [1.529, 4.447, -5.391], [-1.53, 4.452, -5.468], [1.532, 0.872, -4.697], [-3.057, 3.561, -4.782], [-1.523, 6.196, -4.733], [3.06, 3.562, -4.702], [-0.008, 3.579, -4.748], [1.538, 0.888, -2.832], [-3.076, 3.552, -2.832], [-1.538, 6.215, -2.832], [3.076, 3.552, -2.832], [0.0, 3.552, -2.832], [-3.076, 5.327, -2.209], [-1.538, 2.664, -2.209], [0.0, 5.327, -2.209], [0.0, 0.0, -2.209], [1.538, 2.664, -2.209], [-3.076, 5.327, -0.315], [-1.538, 2.664, -0.315], [0.0, 5.327, -0.315], [0.0, 0.0, -0.315], [1.538, 2.664, -0.315], [1.538, 0.888, 0.315], [-3.076, 3.552, 0.315], [-1.538, 6.215, 0.315], [3.076, 3.552, 0.315], [0.0, 3.552, 0.315], [1.538, 0.888, 2.203], [-3.076, 3.552, 2.203], [-1.538, 6.215, 2.203], [3.076, 3.552, 2.203], [0.0, 3.552, 2.203], [0.0, 1.776, 2.826], [-4.614, 4.44, 2.826], [-3.076, 7.103, 2.826], [1.538, 4.44, 2.826], [-1.538, 4.44, 2.826], [0.0, 1.778, 4.724], [-4.612, 4.438, 4.724], [-3.074, 7.104, 4.721], [1.534, 4.44, 4.723], [-1.539, 4.435, 4.723], [1.541, 0.889, 5.351], [-3.076, 3.548, 5.362], [-1.537, 6.209, 5.349], [3.072, 3.555, 5.348], [-0.002, 3.552, 5.362], [-1.534, 6.199, 7.234], [3.066, 3.56, 7.234], [1.54, 0.888, 7.236], [-3.071, 3.542, 7.258], [-0.003, 3.557, 7.259], [4.602, 2.654, 7.806], [-3.074, 5.318, 7.863], [1.534, 2.668, 7.864], [-1.531, 2.66, 7.888], [0.002, 5.331, 7.888], [-1.584, 7.962, 9.672], [-3.115, 5.338, 9.763], [1.531, 2.62, 9.767], [-1.486, 2.652, 9.814], [0.017, 5.375, 9.814], [-4.663, 6.183, 10.342], [-1.558, 6.246, 10.427], [3.095, 3.516, 10.43], [-3.034, 3.538, 10.466], [0.012, 3.59, 10.468], [1.604, 4.065, 12.236], [-1.835, 4.688, 12.235], [0.413, 0.244, 12.374], [2.756, 1.599, 14.166], [0.317, 6.15, 14.193], [-0.666, 2.531, 14.193], [1.594, 3.875, 15.8], [0.526, 0.305, 15.884], [-2.003, 4.773, 15.786], [-0.715, 2.554, 17.536], [2.832, 1.654, 17.548], [0.314, 6.087, 17.501], [1.573, 3.888, 19.287], [0.553, 0.302, 19.318], [-2.018, 4.765, 19.238], [-0.728, 2.56, 20.948], [2.857, 1.652, 20.947], [0.287, 6.078, 21.086], [1.61, 3.83, 22.756], [0.531, 0.358, 22.76], [-2.032, 4.761, 22.668]]}, "structure_relaxed_in_r2scan": {"lattice_angstrom": [[4.614, 2.664, 0.0], [-6.152, 5.327, 0.0], [-0.682, -0.469, 36.504]], "species": ["Zn", "Zn", "Zn", "Y", "Y", "Y", "C", "C", "Si", "Si", "Si", "C", "C", "C", "C", "C", "Si", "Si", "Si", "Si", "Si", "Si", "Si", "C", "C", "C", "C", "C", "Si", "Si", "Si", "Si", "Si", "C", "C", "C", "C", "C", "Si", "Si", "Si", "Si", "Si", "C", "C", "C", "C", "C", "Si", "Si", "Si", "Si", "Si", "C", "C", "C", "C", "C", "Si", "Si", "Si", "Si", "Si", "C", "C", "C", "C", "C", "Si", "Si", "Si", "Si", "Si", "C", "C", "C", "C", "C", "Si", "Si", "Si", "Si", "Si", "C", "C", "C", "C", "C", "Y", "Y", "Y", "Zn", "Zn", "Zn", "Y", "Y", "Y", "Zn", "Zn", "Zn", "Y", "Y", "Y", "Zn", "Zn", "Zn", "Y", "Y", "Y"], "cartesian_positions_angstrom": [[-3.721, 3.858, -12.303], [-2.545, 7.468, -11.938], [-0.118, 3.076, -12.046], [-1.501, 5.068, -10.32], [-4.968, 6.263, -10.446], [2.118, 4.314, -10.297], [-2.281, 7.533, -9.556], [-0.023, 3.186, -9.939], [-1.618, 6.382, -7.831], [-0.0, 3.406, -8.094], [-3.126, 3.546, -8.028], [-1.529, 4.46, -7.466], [1.595, 4.346, -7.483], [-4.615, 4.384, -7.205], [-3.103, 7.041, -7.015], [-0.0, 1.723, -7.217], [-4.562, 6.177, -7.775], [3.228, 3.316, -7.864], [0.0, 1.758, -5.347], [-4.604, 4.407, -5.332], [-3.078, 7.079, -5.22], [1.566, 4.407, -5.446], [-1.525, 4.439, -5.436], [1.524, 0.858, -4.683], [-3.046, 3.525, -4.779], [-1.522, 6.182, -4.7], [3.075, 3.55, -4.704], [0.014, 3.553, -4.781], [1.538, 0.888, -2.832], [-3.076, 3.552, -2.832], [-1.538, 6.215, -2.832], [3.076, 3.552, -2.832], [0.0, 3.552, -2.832], [-3.076, 5.327, -2.209], [-1.538, 2.664, -2.209], [0.0, 5.327, -2.209], [0.0, 0.0, -2.209], [1.538, 2.664, -2.209], [-3.076, 5.327, -0.315], [-1.538, 2.664, -0.315], [0.0, 5.327, -0.315], [0.0, 0.0, -0.315], [1.538, 2.664, -0.315], [1.538, 0.888, 0.315], [-3.076, 3.552, 0.315], [-1.538, 6.215, 0.315], [3.076, 3.552, 0.315], [0.0, 3.552, 0.315], [1.538, 0.888, 2.203], [-3.076, 3.552, 2.203], [-1.538, 6.215, 2.203], [3.076, 3.552, 2.203], [0.0, 3.552, 2.203], [0.0, 1.776, 2.826], [-4.614, 4.44, 2.826], [-3.076, 7.103, 2.826], [1.538, 4.44, 2.826], [-1.538, 4.44, 2.826], [0.0, 1.779, 4.725], [-4.611, 4.439, 4.725], [-3.074, 7.105, 4.722], [1.536, 4.442, 4.723], [-1.538, 4.437, 4.723], [1.542, 0.891, 5.351], [-3.074, 3.551, 5.358], [-1.537, 6.211, 5.347], [3.072, 3.556, 5.347], [-0.0, 3.554, 5.358], [-1.535, 6.204, 7.235], [3.067, 3.562, 7.235], [1.542, 0.892, 7.241], [-3.07, 3.549, 7.257], [0.0, 3.559, 7.257], [4.604, 2.66, 7.81], [-3.07, 5.322, 7.868], [1.536, 2.673, 7.87], [-1.529, 2.664, 7.879], [0.004, 5.336, 7.88], [-1.575, 7.972, 9.669], [-3.118, 5.347, 9.773], [1.534, 2.619, 9.776], [-1.498, 2.653, 9.797], [0.009, 5.372, 9.799], [-4.66, 6.189, 10.352], [-1.553, 6.254, 10.429], [3.1, 3.524, 10.432], [-3.044, 3.533, 10.458], [-0.003, 3.591, 10.462], [1.584, 4.092, 12.21], [-1.826, 4.669, 12.21], [0.376, 0.228, 12.357], [2.741, 1.592, 14.189], [0.314, 6.146, 14.237], [-0.683, 2.555, 14.245], [1.604, 3.878, 15.773], [0.5, 0.308, 15.864], [-2.011, 4.796, 15.793], [-0.712, 2.568, 17.493], [2.798, 1.659, 17.522], [0.308, 6.099, 17.422], [1.566, 3.923, 19.238], [0.543, 0.312, 19.274], [-2.025, 4.782, 19.215], [-0.736, 2.587, 20.876], [2.837, 1.68, 20.87], [0.256, 6.072, 21.085], [1.594, 3.836, 22.682], [0.524, 0.389, 22.689], [-2.091, 4.795, 22.654]]}}, {"contact_face": "(111)", "contact_strains_percent": [5.6, 5.6], "area_angstrom2": 24.6, "formula": "C22Si24Y7Zn7", "electron_barrier_eV": 2.72, "hole_barrier_eV": 0.42, "interface_energy_J_per_m2": 1.23, "rough_electron_barrier_at_the_opposite_face_eV": 0.9, "k_mesh": [6, 6, 1], "largest_force_eV_per_angstrom": 0.072, "relaxation_settled": true, "thickest_mixed_layer_angstrom": 1.8, "contact_atoms": 14, "contact_atoms_over_3.6_angstrom_from_the_semiconductors": 5, "structure_from_the_learned_potential": {"lattice_angstrom": [[4.614, 2.664, 0.0], [-4.614, 2.664, 0.0], [1.966, 0.594, 32.816]], "species": ["Zn", "Y", "Zn", "Y", "Si", "C", "Si", "Si", "C", "C", "C", "Si", "Si", "Si", "Si", "C", "C", "C", "Si", "Si", "Si", "C", "C", "C", "Si", "Si", "Si", "C", "C", "C", "Si", "Si", "Si", "C", "C", "C", "Si", "Si", "Si", "C", "C", "C", "Si", "Si", "Si", "C", "C", "C", "Si", "Zn", "Y", "Si", "Zn", "Y", "Zn", "Y", "Zn", "Y", "Zn", "Y"], "cartesian_positions_angstrom": [[-1.276, 3.532, -13.41], [1.73, 3.577, -12.472], [-0.053, 0.882, -11.218], [-1.563, 3.515, -10.436], [1.12, 2.867, -9.857], [-1.75, 0.924, -9.886], [-1.54, 0.922, -7.999], [0.068, 3.522, -7.796], [3.099, 1.797, -7.334], [-0.029, 1.755, -7.21], [-3.042, 1.806, -7.245], [1.504, 0.945, -7.88], [-0.011, 1.765, -5.334], [1.548, 4.45, -5.347], [-1.534, 4.444, -5.373], [1.545, 0.896, -4.729], [-1.544, 0.881, -4.722], [-0.0, 3.555, -4.736], [1.538, 0.888, -2.832], [-1.538, 0.888, -2.832], [0.0, 3.552, -2.832], [-1.538, 2.664, -2.209], [0.0, 0.0, -2.209], [1.538, 2.664, -2.209], [-1.538, 2.664, -0.315], [0.0, 0.0, -0.315], [1.538, 2.664, -0.315], [1.538, 0.888, 0.315], [-1.538, 0.888, 0.315], [0.0, 3.552, 0.315], [1.538, 0.888, 2.203], [-1.538, 0.888, 2.203], [0.0, 3.552, 2.203], [0.0, 1.776, 2.826], [1.538, 4.44, 2.826], [-1.538, 4.44, 2.826], [-0.0, 1.774, 4.729], [1.536, 4.437, 4.729], [-1.536, 4.442, 4.731], [1.543, 0.884, 5.348], [-1.539, 0.894, 5.356], [-0.004, 3.546, 5.355], [1.506, 0.887, 7.247], [0.013, 3.571, 7.265], [3.086, 3.528, 7.268], [1.533, 2.66, 7.821], [-0.002, -0.001, 7.841], [-1.536, 2.662, 7.881], [-1.684, 2.86, 9.777], [1.723, 2.462, 9.778], [0.051, 5.267, 10.209], [-0.051, 2.586, 11.524], [-2.21, 1.321, 11.578], [2.303, 1.368, 12.583], [0.721, 4.134, 13.434], [-0.807, 1.436, 14.318], [2.21, 1.526, 15.538], [0.677, 4.142, 16.399], [-0.879, 1.467, 17.348], [2.21, 1.463, 18.492]]}, "structure_relaxed_in_r2scan": {"lattice_angstrom": [[4.614, 2.664, 0.0], [-4.614, 2.664, 0.0], [2.027, 0.596, 32.853]], "species": ["Zn", "Y", "Zn", "Y", "Si", "C", "Si", "Si", "C", "C", "C", "Si", "Si", "Si", "Si", "C", "C", "C", "Si", "Si", "Si", "C", "C", "C", "Si", "Si", "Si", "C", "C", "C", "Si", "Si", "Si", "C", "C", "C", "Si", "Si", "Si", "C", "C", "C", "Si", "Si", "Si", "C", "C", "C", "Si", "Zn", "Y", "Si", "Zn", "Y", "Zn", "Y", "Zn", "Y", "Zn", "Y"], "cartesian_positions_angstrom": [[-1.358, 3.494, -13.471], [1.661, 3.552, -12.471], [-0.061, 0.846, -11.216], [-1.588, 3.462, -10.48], [1.114, 2.903, -9.868], [-1.74, 0.889, -9.897], [-1.521, 0.919, -7.993], [0.069, 3.529, -7.795], [3.11, 1.8, -7.31], [-0.014, 1.763, -7.21], [-3.033, 1.812, -7.256], [1.519, 0.948, -7.898], [-0.006, 1.763, -5.335], [1.554, 4.451, -5.352], [-1.526, 4.443, -5.367], [1.548, 0.893, -4.73], [-1.539, 0.882, -4.723], [0.007, 3.553, -4.737], [1.538, 0.888, -2.832], [-1.538, 0.888, -2.832], [0.0, 3.552, -2.832], [-1.538, 2.664, -2.209], [0.0, 0.0, -2.209], [1.538, 2.664, -2.209], [-1.538, 2.664, -0.315], [0.0, 0.0, -0.315], [1.538, 2.664, -0.315], [1.538, 0.888, 0.315], [-1.538, 0.888, 0.315], [0.0, 3.552, 0.315], [1.538, 0.888, 2.203], [-1.538, 0.888, 2.203], [0.0, 3.552, 2.203], [0.0, 1.776, 2.826], [1.538, 4.44, 2.826], [-1.538, 4.44, 2.826], [0.002, 1.777, 4.729], [1.539, 4.438, 4.728], [-1.534, 4.444, 4.729], [1.549, 0.886, 5.342], [-1.537, 0.898, 5.352], [-0.002, 3.547, 5.35], [1.516, 0.895, 7.24], [0.02, 3.578, 7.256], [3.093, 3.536, 7.26], [1.541, 2.667, 7.821], [0.008, 0.007, 7.831], [-1.528, 2.67, 7.891], [-1.663, 2.83, 9.785], [1.717, 2.468, 9.785], [0.039, 5.276, 10.167], [-0.043, 2.586, 11.539], [-2.188, 1.309, 11.586], [2.291, 1.358, 12.565], [0.716, 4.117, 13.421], [-0.851, 1.444, 14.304], [2.161, 1.525, 15.554], [0.652, 4.149, 16.383], [-0.901, 1.486, 17.363], [2.173, 1.466, 18.519]]}}], "notes_on_the_results": {"notes": ["at hole barriers under 0.48 eV the Fermi level is inside r²SCAN's own valence band, whose holes may hold the barrier up", "in 1 of its 2 cells the two crystals have mixed, so the interface isn't abrupt: the barrier there is that of the mixed layer found, and not of the contact's own crystal and face, and the interface energy includes the heat of that reaction, as far as this thin cell and short search let it go", "the search could add or remove atoms at the chemical potentials given, as if from a reservoir, and the interface energy includes what that gained; had the two crystals been their only source, with pure elements left over, the same cells would give 1.52 J/m², or less if those elements reacted in turn"]}, "run_times": ["structure search with the learned potential PET-MAD, 2 runs (60 to 109 atoms): 465 to 536 s each on 16 vCPUs (AMD EPYC).", "r²SCAN relaxation in our DFT code, 2 runs (60 to 109 atoms): 58 to 149 s each on 16 vCPUs (AMD EPYC).", "r²SCAN single point in our DFT code (109 atoms): 227 s on 16 vCPUs (AMD EPYC).", "r²SCAN single point in our DFT code (60 atoms): 37 s on 16 vCPUs (AMD EPYC)."]}